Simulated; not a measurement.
{"formula": "AlAsS4", "space_group": "I-4", "property": "electric field gradients and quadrupole couplings", "method": {"name": "r²SCAN+rVV10", "program": "dft", "known_error": "In our tests on 74 crystals, 83 quadrupole couplings of various elements lay typically 10% from the measured ones, and within 25% four times in five, though small ones can be far off."}, "notes": ["The gradients are for atoms at rest. Vzz is the tensor's principal value of largest size. A coupling is the size of eQVzz/h, for the isotope's tabulated quadrupole moment Q (Stone, IAEA, INDC(NDS)-0833, 2021).", "The remaining notes are on the crystal's structure and ground state.", "The gap in r²SCAN+rVV10 is typically 20 to 30% too narrow, by our tests."], "values": {"sites": {"Al": {"Vzz_1e21_V_per_m2": 1.14, "asymmetry": 0.0, "isotope": "27Al", "quadrupole_coupling_size_MHz": 4.03, "highest_NQR_line_MHz": 1.21}, "As": {"Vzz_1e21_V_per_m2": -0.06, "asymmetry": 0.0, "Vzz_axis": "along c", "isotope": "75As", "quadrupole_coupling_size_MHz": 0.451, "highest_NQR_line_MHz": 0.226}, "S": {"Vzz_1e21_V_per_m2": 21.0, "asymmetry": 0.52, "isotope": "33S", "quadrupole_coupling_size_MHz": 35.2, "highest_NQR_line_MHz": 18.4}}}, "structure": {"cell": {"a": 5.581, "c": 8.996}, "sites": [["Al", "2a", 0, 0, 0], ["As", "2c", 0, 0.5, 0.25], ["S", "8g", 0.235, 0.2663, 0.1214]], "relaxed_in": "r²SCAN+rVV10", "starting_structure": "a calculated one from the Alexandria database"}, "ground_state": {"method": "r²SCAN+rVV10", "program": "dft", "energy_above_hull_meV_per_atom": 80, "magnetic_order": "none"}, "notes_on_the_results": {"notes": ["By Löwdin's projections, As's p orbital along the axis of Vzz holds 0.93 electrons, and the two across it 0.90 each on average. These counts move charge from anions to cations, so they compare only between sites with like neighbours, and to about 0.03 electron. In our tests an imbalance of under 0.2 electron followed the gradient poorly."]}, "run_times": {"this_property": ["r²SCAN+rVV10 single point with electric field gradients (6 atoms, 300 k-points): 25 s on 4 vCPUs (Intel Xeon).", "r²SCAN+rVV10 single point (6 atoms, 300 k-points): 28 s on 4 vCPUs (Intel Xeon).", "Together these used 3.5 vCPU-minutes."]}}